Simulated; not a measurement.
{"material": "amorphous Zr₀.₈Al₀.₂O₁.₁₆N₀.₅ on GaN", "family": "amorphous insulators on GaN and silicon carbide", "design": {"channel": "GaN", "host": "Zr", "guest": "Al", "share": 0.2, "nitrogen": 0.3}, "what": "one periodic stack of amorphous Zr₀.₈Al₀.₂O₁.₁₆N₀.₅ and GaN(0001), with two interfaces", "formula": "Al8Ga120Zr32H18N142O52", "method": "Quenched from the melt with the learned potential PET-MAD, and partly relaxed in r²SCAN with the channel's inner planes held. The barriers use this stack's line-up, HSE06 edges for the channel, and dielectric-dependent PBE0 edges for the vibrating glass. The channel is two mirrored halves, whose backs are capped with hydrogen and face each other across a gap.", "check_against_measurements": {"summary": "Barriers for holes were compared with 18 photoemission values from three groups, mostly of simple oxides on GaN. A change of insulator within one group's values was 0.63 eV off, against 1.03 eV for predicting no change, but among the metal oxides alone it was hardly better than predicting no change. Barriers for electrons failed the same check (1.6 eV off, no better than no change), and oxynitrides, the interface's own dipole and the other properties are unchecked.", "properties": {"barrier for holes": {"bar": "missed, with an error in a change of 0.63 eV, where 0.5 was allowed and predicting no change gives 1.03", "least_change_taken_as_resolved": "0.65 eV"}}, "failed": {"barrier for electrons": "an error in a change of 1.63 eV, against a bar of 0.50 and 1.60 for predicting no change"}}, "known_limit": "Against 12 measured cases on GaN and SiC, ten of this method's conduction edges were within about 0.8 eV, as often high as low. MgO's was about 3 eV too low, and that of an oxide of Al and Ti 1.5 eV too high. So a change in the barrier for electrons between insulators was no better than predicting none.", "caveats": ["By our own rule, a cell is partly crystallised if its cations' strongest Bragg peak is over half a perfect crystal's. Glassy ones have 0.15 to 0.4 of it, and some lie between.", "The hybrid's gaps of these glasses can miss those of real films by about 2 eV either way. Silica's is 9.9 eV against a measured 8.9 (Afanas'ev and Stesmans, 2000), and MgO's barriers on GaN are 2.3 eV for holes and 0.1 for electrons, against a measured 1.2 and 2.8 (Supardan and colleagues, 2019)."], "against_photoemission": "This very pair wasn't compared. In the check's ZrO₂ on GaN, the insulator's conduction edge over the channel's valence edge is 0.32 eV below one group's measured value, and the barrier for holes is 0.75 eV above one group's measured value. Nitrogen moves the valence edge, and this design may miss by another amount.", "quench_ps": 13.8, "partly_crystallised": false, "strongest_bragg_peak_of_the_cations": 0.306, "barriers_ev": {"electrons": 1.016, "holes": -0.146}, "r2scan_gap_at_one_k_point_ev": 2.003, "largest_force_left_ev_angstrom": 0.077, "structure_from_learned_potential": {"lattice_angstrom": [[9.567, 5.524, 0.0], [-9.567, 5.524, 0.0], [0.0, 0.0, 44.641]], "sites_fractional": [["Ga", 0.9998, 0.4979, 0.6269], ["Ga", 0.1638, 0.8319, 0.6298], ["Ga", 0.9975, 0.9963, 0.6304], ["Ga", 0.1647, 0.333, 0.6261], ["Ga", 0.3313, 0.6635, 0.6296], ["Ga", 0.3308, 0.1655, 0.6285], ["Ga", 0.4912, 0.4907, 0.6296], ["Ga", 0.6644, 0.8331, 0.6258], ["Ga", 0.4954, 0.9981, 0.6281], ["Ga", 0.6627, 0.3304, 0.6266], ["Ga", 0.8326, 0.6642, 0.6271], ["Ga", 0.8339, 0.1654, 0.6306], ["N", 0.1661, 0.6673, 0.6145], ["N", 0.3287, 0.9976, 0.6145], ["N", 0.164, 0.1636, 0.6144], ["N", 0.3324, 0.4995, 0.6135], ["N", 0.496, 0.8317, 0.6138], ["N", 0.4963, 0.3302, 0.6133], ["N", 0.6619, 0.661, 0.6151], ["N", 0.8329, 0.9992, 0.6143], ["N", 0.6658, 0.1634, 0.6152], ["N", 0.8316, 0.4976, 0.6137], ["N", 0.9985, 0.8313, 0.6145], ["N", 0.9966, 0.3311, 0.6135], ["Ga", 0.1672, 0.6675, 0.5706], ["Ga", 0.3325, 0.9996, 0.5706], ["Ga", 0.1664, 0.1658, 0.5705], ["Ga", 0.3337, 0.5005, 0.5701], ["Ga", 0.4988, 0.8329, 0.5702], ["Ga", 0.4991, 0.333, 0.57], ["Ga", 0.6656, 0.6652, 0.5705], ["Ga", 0.8342, 0.0008, 0.5706], ["Ga", 0.6671, 0.1658, 0.5707], ["Ga", 0.8334, 0.4999, 0.5699], ["Ga", 0.0005, 0.8337, 0.5706], ["Ga", 0.9991, 0.3326, 0.57], ["N", 0.0, 0.5, 0.556], ["N", 0.1667, 0.8333, 0.556], ["N", 0.0, 0.0, 0.556], ["N", 0.1667, 0.3333, 0.556], ["N", 0.3333, 0.6667, 0.556], ["N", 0.3333, 0.1667, 0.556], ["N", 0.5, 0.5, 0.556], ["N", 0.6667, 0.8333, 0.556], ["N", 0.5, 0.0, 0.556], ["N", 0.6667, 0.3333, 0.556], ["N", 0.8333, 0.6667, 0.556], ["N", 0.8333, 0.1667, 0.556], ["Ga", 0.0, 0.5, 0.5122], ["Ga", 0.1667, 0.8333, 0.5122], ["Ga", 0.0, 0.0, 0.5122], ["Ga", 0.1667, 0.3333, 0.5122], ["Ga", 0.3333, 0.6667, 0.5122], ["Ga", 0.3333, 0.1667, 0.5122], ["Ga", 0.5, 0.5, 0.5122], ["Ga", 0.6667, 0.8333, 0.5122], ["Ga", 0.5, 0.0, 0.5122], ["Ga", 0.6667, 0.3333, 0.5122], ["Ga", 0.8333, 0.6667, 0.5122], ["Ga", 0.8333, 0.1667, 0.5122], ["N", 0.1667, 0.6667, 0.4978], ["N", 0.3333, 1.0, 0.4978], ["N", 0.1667, 0.1667, 0.4978], ["N", 0.3333, 0.5, 0.4978], ["N", 0.5, 0.8333, 0.4978], ["N", 0.5, 0.3333, 0.4978], ["N", 0.6667, 0.6667, 0.4978], ["N", 0.8333, 1.0, 0.4978], ["N", 0.6667, 0.1667, 0.4978], ["N", 0.8333, 0.5, 0.4978], ["N", 0.0, 0.8333, 0.4978], ["N", 1.0, 0.3333, 0.4978], ["Ga", 0.1667, 0.6667, 0.454], ["Ga", 0.3333, 1.0, 0.454], ["Ga", 0.1667, 0.1667, 0.454], ["Ga", 0.3333, 0.5, 0.454], ["Ga", 0.5, 0.8333, 0.454], ["Ga", 0.5, 0.3333, 0.454], ["Ga", 0.6667, 0.6667, 0.454], ["Ga", 0.8333, 1.0, 0.454], ["Ga", 0.6667, 0.1667, 0.454], ["Ga", 0.8333, 0.5, 0.454], ["Ga", 0.0, 0.8333, 0.454], ["Ga", 1.0, 0.3333, 0.454], ["N", 0.0, 0.5, 0.4396], ["N", 0.1667, 0.8333, 0.4396], ["N", 0.0, 0.0, 0.4396], ["N", 0.1667, 0.3333, 0.4396], ["N", 0.3333, 0.6667, 0.4396], ["N", 0.3333, 0.1667, 0.4396], ["N", 0.5, 0.5, 0.4396], ["N", 0.6667, 0.8333, 0.4396], ["N", 0.5, 0.0, 0.4396], ["N", 0.6667, 0.3333, 0.4396], ["N", 0.8333, 0.6667, 0.4396], ["N", 0.8333, 0.1667, 0.4396], ["Ga", 0.0, 0.5, 0.3958], ["Ga", 0.1667, 0.8333, 0.3958], ["Ga", 0.0, 0.0, 0.3958], ["Ga", 0.1667, 0.3333, 0.3958], ["Ga", 0.3333, 0.6667, 0.3958], ["Ga", 0.3333, 0.1667, 0.3958], ["Ga", 0.5, 0.5, 0.3958], ["Ga", 0.6667, 0.8333, 0.3958], ["Ga", 0.5, 0.0, 0.3958], ["Ga", 0.6667, 0.3333, 0.3958], ["Ga", 0.8333, 0.6667, 0.3958], ["Ga", 0.8333, 0.1667, 0.3958], ["N", 0.1667, 0.6667, 0.3815], ["N", 0.3333, 1.0, 0.3815], ["N", 0.1667, 0.1667, 0.3815], ["N", 0.3333, 0.5, 0.3815], ["N", 0.5, 0.8333, 0.3815], ["N", 0.5, 0.3333, 0.3815], ["N", 0.6667, 0.6667, 0.3815], ["N", 0.8333, 1.0, 0.3815], ["N", 0.6667, 0.1667, 0.3815], ["N", 0.8333, 0.5, 0.3815], ["N", 0.0, 0.8333, 0.3815], ["N", 1.0, 0.3333, 0.3815], ["H", 0.3333, 1.0, 0.3586], ["H", 0.1667, 0.1667, 0.3586], ["H", 0.3333, 0.5, 0.3586], ["H", 0.5, 0.8333, 0.3586], ["H", 0.6667, 0.6667, 0.3586], ["H", 0.6667, 0.1667, 0.3586], ["H", 0.8333, 0.5, 0.3586], ["H", 0.0, 0.8333, 0.3586], ["H", 1.0, 0.3333, 0.3586], ["Ga", 0.002, 0.5014, 0.0013], ["Ga", 0.1697, 0.8376, 0.9989], ["Ga", 0.0041, 0.005, 0.9999], ["Ga", 0.1683, 0.3349, 0.0017], ["Ga", 0.3354, 0.6766, 0.0045], ["Ga", 0.3372, 0.1694, 0.9973], ["Ga", 0.5038, 0.5049, 0.0077], ["Ga", 0.6703, 0.8383, 0.9984], ["Ga", 0.5041, 0.0036, 0.9958], ["Ga", 0.6739, 0.3378, 0.9971], ["Ga", 0.845, 0.6737, 0.997], ["Ga", 0.8379, 0.1717, 0.0027], ["N", 0.1662, 0.6722, 0.0159], ["N", 0.3397, 0.0045, 0.0127], ["N", 0.1743, 0.1697, 0.0144], ["N", 0.3375, 0.5067, 0.0154], ["N", 0.507, 0.8422, 0.0145], ["N", 0.504, 0.3361, 0.0128], ["N", 0.6748, 0.6718, 0.0124], ["N", 0.8348, 0.0011, 0.0145], ["N", 0.6662, 0.1692, 0.0133], ["N", 0.8335, 0.5045, 0.0139], ["N", 0.0033, 0.8371, 0.014], ["N", 0.0027, 0.3364, 0.0166], ["Ga", 0.1654, 0.6677, 0.0589], ["Ga", 0.3345, 0.0002, 0.057], ["Ga", 0.1679, 0.1663, 0.058], ["Ga", 0.3321, 0.5002, 0.0596], ["Ga", 0.5023, 0.8365, 0.0581], ["Ga", 0.5003, 0.3309, 0.0582], ["Ga", 0.6707, 0.6699, 0.0583], ["Ga", 0.8338, 0.0, 0.0581], ["Ga", 0.6656, 0.1664, 0.0574], ["Ga", 0.8329, 0.5006, 0.0575], ["Ga", 0.0007, 0.8335, 0.0577], ["Ga", 1.0, 0.3339, 0.0593], ["N", 0.0, 0.5, 0.0725], ["N", 0.1667, 0.8333, 0.0725], ["N", 0.0, 0.0, 0.0725], ["N", 0.1667, 0.3333, 0.0725], ["N", 0.3333, 0.6667, 0.0725], ["N", 0.3333, 0.1667, 0.0725], ["N", 0.5, 0.5, 0.0725], ["N", 0.6667, 0.8333, 0.0725], ["N", 0.5, 0.0, 0.0725], ["N", 0.6667, 0.3333, 0.0725], ["N", 0.8333, 0.6667, 0.0725], ["N", 0.8333, 0.1667, 0.0725], ["Ga", 0.0, 0.5, 0.1164], ["Ga", 0.1667, 0.8333, 0.1164], ["Ga", 0.0, 0.0, 0.1164], ["Ga", 0.1667, 0.3333, 0.1164], ["Ga", 0.3333, 0.6667, 0.1164], ["Ga", 0.3333, 0.1667, 0.1164], ["Ga", 0.5, 0.5, 0.1164], ["Ga", 0.6667, 0.8333, 0.1164], ["Ga", 0.5, 0.0, 0.1164], ["Ga", 0.6667, 0.3333, 0.1164], ["Ga", 0.8333, 0.6667, 0.1164], ["Ga", 0.8333, 0.1667, 0.1164], ["N", 0.1667, 0.6667, 0.1307], ["N", 0.3333, 1.0, 0.1307], ["N", 0.1667, 0.1667, 0.1307], ["N", 0.3333, 0.5, 0.1307], ["N", 0.5, 0.8333, 0.1307], ["N", 0.5, 0.3333, 0.1307], ["N", 0.6667, 0.6667, 0.1307], ["N", 0.8333, 1.0, 0.1307], ["N", 0.6667, 0.1667, 0.1307], ["N", 0.8333, 0.5, 0.1307], ["N", 0.0, 0.8333, 0.1307], ["N", 1.0, 0.3333, 0.1307], ["Ga", 0.1667, 0.6667, 0.1745], ["Ga", 0.3333, 1.0, 0.1745], ["Ga", 0.1667, 0.1667, 0.1745], ["Ga", 0.3333, 0.5, 0.1745], ["Ga", 0.5, 0.8333, 0.1745], ["Ga", 0.5, 0.3333, 0.1745], ["Ga", 0.6667, 0.6667, 0.1745], ["Ga", 0.8333, 1.0, 0.1745], ["Ga", 0.6667, 0.1667, 0.1745], ["Ga", 0.8333, 0.5, 0.1745], ["Ga", 0.0, 0.8333, 0.1745], ["Ga", 1.0, 0.3333, 0.1745], ["N", 0.0, 0.5, 0.1889], ["N", 0.1667, 0.8333, 0.1889], ["N", 0.0, 0.0, 0.1889], ["N", 0.1667, 0.3333, 0.1889], ["N", 0.3333, 0.6667, 0.1889], ["N", 0.3333, 0.1667, 0.1889], ["N", 0.5, 0.5, 0.1889], ["N", 0.6667, 0.8333, 0.1889], ["N", 0.5, 0.0, 0.1889], ["N", 0.6667, 0.3333, 0.1889], ["N", 0.8333, 0.6667, 0.1889], ["N", 0.8333, 0.1667, 0.1889], ["Ga", 0.0, 0.5, 0.2327], ["Ga", 0.1667, 0.8333, 0.2327], ["Ga", 0.0, 0.0, 0.2327], ["Ga", 0.1667, 0.3333, 0.2327], ["Ga", 0.3333, 0.6667, 0.2327], ["Ga", 0.3333, 0.1667, 0.2327], ["Ga", 0.5, 0.5, 0.2327], ["Ga", 0.6667, 0.8333, 0.2327], ["Ga", 0.5, 0.0, 0.2327], ["Ga", 0.6667, 0.3333, 0.2327], ["Ga", 0.8333, 0.6667, 0.2327], ["Ga", 0.8333, 0.1667, 0.2327], ["N", 0.1667, 0.6667, 0.2471], ["N", 0.3333, 1.0, 0.2471], ["N", 0.1667, 0.1667, 0.2471], ["N", 0.3333, 0.5, 0.2471], ["N", 0.5, 0.8333, 0.2471], ["N", 0.5, 0.3333, 0.2471], ["N", 0.6667, 0.6667, 0.2471], ["N", 0.8333, 1.0, 0.2471], ["N", 0.6667, 0.1667, 0.2471], ["N", 0.8333, 0.5, 0.2471], ["N", 0.0, 0.8333, 0.2471], ["N", 1.0, 0.3333, 0.2471], ["H", 0.3333, 1.0, 0.2699], ["H", 0.1667, 0.1667, 0.2699], ["H", 0.3333, 0.5, 0.2699], ["H", 0.5, 0.8333, 0.2699], ["H", 0.6667, 0.6667, 0.2699], ["H", 0.6667, 0.1667, 0.2699], ["H", 0.8333, 0.5, 0.2699], ["H", 0.0, 0.8333, 0.2699], ["H", 1.0, 0.3333, 0.2699], ["O", 0.3236, 0.7017, 0.9637], ["N", 0.2694, 0.5239, 0.857], ["Zr", 0.9176, 0.0708, 0.8688], ["Al", 0.5113, 0.3205, 0.69], ["O", 0.9012, 0.4864, 0.8518], ["N", 0.6322, 0.752, 0.7768], ["Zr", 0.8312, 0.5675, 0.817], ["Zr", 0.5504, 0.6498, 0.8141], ["Zr", 0.0578, 0.4613, 0.872], ["Zr", 0.8295, 0.4732, 0.6952], ["Al", 0.1998, 0.0939, 0.8738], ["O", 0.8456, 0.3516, 0.9032], ["Zr", 0.7768, 0.9281, 0.7544], ["O", 0.8284, 0.6611, 0.6702], ["O", 0.3793, 0.592, 0.9203], ["N", 0.0044, 0.017, 0.9581], ["N", 0.6867, 0.3451, 0.9542], ["N", 0.837, 0.5902, 0.7722], ["O", 0.1797, 0.8783, 0.9578], ["O", 0.0919, 0.3701, 0.9066], ["O", 0.0707, 0.2825, 0.7843], ["Zr", 0.0142, 0.1863, 0.9361], ["O", 0.8176, 0.3478, 0.731], ["O", 0.822, 0.9771, 0.8323], ["Al", 0.2319, 0.811, 0.8869], ["Al", 0.9263, 0.8851, 0.821], ["Zr", 0.4334, 0.2319, 0.8081], ["O", 0.5592, 0.1947, 0.8999], ["O", 0.5514, 0.483, 0.7927], ["N", 0.4995, 0.0, 0.9498], ["O", 0.7231, 0.1768, 0.8402], ["N", 0.3218, 0.5403, 0.7902], ["O", 0.3724, 0.1755, 0.9549], ["Zr", 0.3131, 0.4699, 0.6974], ["Zr", 0.5212, 0.3297, 0.9223], ["Zr", 0.5034, 0.8412, 0.6942], ["O", 0.3347, 0.8318, 0.7193], ["O", 0.1595, 0.8338, 0.673], ["N", 0.02, 0.2722, 0.846], ["Zr", 0.7065, 0.3215, 0.8669], ["Zr", 0.652, 0.6575, 0.6894], ["Al", 0.3723, 0.7227, 0.8571], ["N", 0.7606, 0.6988, 0.8336], ["O", 0.811, 0.0925, 0.9051], ["O", 0.5114, 0.8122, 0.8323], ["O", 0.0529, 0.9998, 0.849], ["O", 0.4728, 0.9788, 0.6699], ["N", 0.498, 0.181, 0.7195], ["Zr", 0.7208, 0.668, 0.8786], ["Zr", 0.2267, 0.8654, 0.8065], ["O", 0.4136, 0.0536, 0.8305], ["O", 0.9526, 0.9655, 0.7833], ["Zr", 0.9826, 0.8384, 0.7022], ["N", 0.4108, 0.8913, 0.7829], ["N", 0.1629, 0.3455, 0.9607], ["O", 0.8629, 0.8438, 0.8977], ["O", 0.9947, 0.506, 0.6688], ["Zr", 0.3343, 0.0169, 0.7002], ["Zr", 0.6396, 0.1635, 0.7444], ["O", 0.6454, 0.8181, 0.6678], ["Zr", 0.1637, 0.6576, 0.6969], ["N", 0.6948, 0.4908, 0.8991], ["N", 0.2267, 0.9675, 0.9011], ["N", 0.3243, 0.655, 0.6721], ["Zr", 0.2168, 0.3549, 0.8235], ["Zr", 0.3438, 0.7054, 0.7631], ["Zr", 0.1764, 0.5156, 0.9407], ["O", 0.8802, 0.6954, 0.9539], ["O", 0.6597, 0.3433, 0.668], ["O", 0.1648, 0.3364, 0.6677], ["O", 0.9043, 0.407, 0.7954], ["Zr", 0.8619, 0.5103, 0.9333], ["Zr", 0.0149, 0.1647, 0.6922], ["O", 0.0135, 0.7771, 0.8162], ["O", 0.842, 0.1764, 0.961], ["O", 0.1107, 0.6363, 0.9013], ["O", 0.64, 0.979, 0.7273], ["Zr", 0.7019, 0.1666, 0.9311], ["N", 0.0003, 0.9915, 0.6726], ["N", 0.4783, 0.4661, 0.6729], ["O", 0.2995, 0.2386, 0.8455], ["O", 0.2468, 0.0387, 0.7867], ["O", 0.7358, 0.0784, 0.7813], ["N", 0.7892, 0.7767, 0.7247], ["O", 0.5305, 0.6334, 0.8708], ["O", 0.6289, 0.3788, 0.8337], ["Zr", 0.0169, 0.8887, 0.9303], ["O", 0.3588, 0.1708, 0.67], ["O", 0.6424, 0.4788, 0.7158], ["N", 0.0079, 0.5127, 0.96], ["O", 0.2393, 0.7703, 0.848], ["O", 0.5715, 0.1958, 0.7837], ["Al", 0.3731, 0.4991, 0.888], ["O", 0.9589, 0.0785, 0.7332], ["Zr", 0.1394, 0.1117, 0.7604], ["Zr", 0.5571, 0.0043, 0.813], ["Al", 0.2092, 0.4068, 0.7596], ["O", 0.4004, 0.818, 0.8922], ["O", 0.862, 0.173, 0.6713], ["Zr", 0.6725, 0.5919, 0.7563], ["O", 0.4895, 0.6568, 0.7179], ["O", 0.6391, 0.8171, 0.9575], ["O", 0.1593, 0.9855, 0.7259], ["O", 0.3799, 0.3541, 0.9008], ["O", 0.1545, 0.6875, 0.7793], ["O", 0.0843, 0.1141, 0.8999], ["N", 0.9827, 0.6434, 0.7181], ["Al", 0.3329, 0.0085, 0.939], ["Zr", 0.8869, 0.2301, 0.8088], ["N", 0.2224, 0.3022, 0.728], ["Zr", 0.9819, 0.535, 0.7578], ["Zr", 0.4805, 0.7972, 0.9349], ["N", 0.1763, 0.5337, 0.7332], ["O", 0.2907, 0.2772, 0.7875]]}, "structure_after_r2scan": {"lattice_angstrom": [[9.567, 5.524, 0.0], [-9.567, 5.524, 0.0], [0.0, 0.0, 44.641]], "sites_fractional": [["Ga", 0.9979, 0.4957, 0.6273], ["Ga", 0.1626, 0.8297, 0.63], ["Ga", 0.9966, 0.9941, 0.6305], ["Ga", 0.1635, 0.3306, 0.6263], ["Ga", 0.3295, 0.6606, 0.6301], ["Ga", 0.3302, 0.1632, 0.6286], ["Ga", 0.4897, 0.4876, 0.6298], ["Ga", 0.6631, 0.8308, 0.6262], ["Ga", 0.4945, 0.9956, 0.6283], ["Ga", 0.662, 0.3287, 0.6267], ["Ga", 0.8314, 0.6625, 0.6276], ["Ga", 0.8328, 0.1629, 0.6304], ["N", 0.1645, 0.665, 0.6147], ["N", 0.328, 0.9954, 0.6145], ["N", 0.1636, 0.1619, 0.6144], ["N", 0.3311, 0.4971, 0.6136], ["N", 0.4949, 0.8293, 0.6139], ["N", 0.4956, 0.3278, 0.6132], ["N", 0.661, 0.6592, 0.615], ["N", 0.8316, 0.9967, 0.6143], ["N", 0.6648, 0.1615, 0.6151], ["N", 0.8307, 0.4963, 0.6137], ["N", 0.9975, 0.829, 0.6145], ["N", 0.9958, 0.3295, 0.6136], ["Ga", 0.167, 0.6672, 0.5709], ["Ga", 0.3323, 0.9993, 0.5707], ["Ga", 0.1663, 0.1657, 0.5707], ["Ga", 0.3336, 0.5004, 0.5704], ["Ga", 0.4987, 0.8326, 0.5704], ["Ga", 0.499, 0.3329, 0.5701], ["Ga", 0.6655, 0.665, 0.5707], ["Ga", 0.834, 0.0003, 0.5707], ["Ga", 0.6669, 0.1655, 0.5709], ["Ga", 0.8333, 0.4999, 0.5701], ["Ga", 0.0003, 0.8334, 0.5708], ["Ga", 0.9992, 0.3327, 0.5702], ["N", 0.0, 0.5, 0.556], ["N", 0.1667, 0.8333, 0.556], ["N", 0.0, 0.0, 0.556], ["N", 0.1667, 0.3333, 0.556], ["N", 0.3333, 0.6667, 0.556], ["N", 0.3333, 0.1667, 0.556], ["N", 0.5, 0.5, 0.556], ["N", 0.6667, 0.8333, 0.556], ["N", 0.5, 0.0, 0.556], ["N", 0.6667, 0.3333, 0.556], ["N", 0.8333, 0.6667, 0.556], ["N", 0.8333, 0.1667, 0.556], ["Ga", 0.0, 0.5, 0.5122], ["Ga", 0.1667, 0.8333, 0.5122], ["Ga", 0.0, 0.0, 0.5122], ["Ga", 0.1667, 0.3333, 0.5122], ["Ga", 0.3333, 0.6667, 0.5122], ["Ga", 0.3333, 0.1667, 0.5122], ["Ga", 0.5, 0.5, 0.5122], ["Ga", 0.6667, 0.8333, 0.5122], ["Ga", 0.5, 0.0, 0.5122], ["Ga", 0.6667, 0.3333, 0.5122], ["Ga", 0.8333, 0.6667, 0.5122], ["Ga", 0.8333, 0.1667, 0.5122], ["N", 0.1667, 0.6667, 0.4978], ["N", 0.3333, 1.0, 0.4978], ["N", 0.1667, 0.1667, 0.4978], ["N", 0.3333, 0.5, 0.4978], ["N", 0.5, 0.8333, 0.4978], ["N", 0.5, 0.3333, 0.4978], ["N", 0.6667, 0.6667, 0.4978], ["N", 0.8333, 1.0, 0.4978], ["N", 0.6667, 0.1667, 0.4978], ["N", 0.8333, 0.5, 0.4978], ["N", 0.0, 0.8333, 0.4978], ["N", 1.0, 0.3333, 0.4978], ["Ga", 0.1667, 0.6667, 0.454], ["Ga", 0.3333, 1.0, 0.454], ["Ga", 0.1667, 0.1667, 0.454], ["Ga", 0.3333, 0.5, 0.454], ["Ga", 0.5, 0.8333, 0.454], ["Ga", 0.5, 0.3333, 0.454], ["Ga", 0.6667, 0.6667, 0.454], ["Ga", 0.8333, 1.0, 0.454], ["Ga", 0.6667, 0.1667, 0.454], ["Ga", 0.8333, 0.5, 0.454], ["Ga", 0.0, 0.8333, 0.454], ["Ga", 1.0, 0.3333, 0.454], ["N", 0.0, 0.5, 0.4396], ["N", 0.1667, 0.8333, 0.4396], ["N", 0.0, 0.0, 0.4396], ["N", 0.1667, 0.3333, 0.4396], ["N", 0.3333, 0.6667, 0.4396], ["N", 0.3333, 0.1667, 0.4396], ["N", 0.5, 0.5, 0.4396], ["N", 0.6667, 0.8333, 0.4396], ["N", 0.5, 0.0, 0.4396], ["N", 0.6667, 0.3333, 0.4396], ["N", 0.8333, 0.6667, 0.4396], ["N", 0.8333, 0.1667, 0.4396], ["Ga", 0.0, 0.5, 0.3958], ["Ga", 0.1667, 0.8333, 0.3958], ["Ga", 0.0, 0.0, 0.3958], ["Ga", 0.1667, 0.3333, 0.3958], ["Ga", 0.3333, 0.6667, 0.3958], ["Ga", 0.3333, 0.1667, 0.3958], ["Ga", 0.5, 0.5, 0.3958], ["Ga", 0.6667, 0.8333, 0.3958], ["Ga", 0.5, 0.0, 0.3958], ["Ga", 0.6667, 0.3333, 0.3958], ["Ga", 0.8333, 0.6667, 0.3958], ["Ga", 0.8333, 0.1667, 0.3958], ["N", 0.1667, 0.6667, 0.3815], ["N", 0.3333, 1.0, 0.3815], ["N", 0.1667, 0.1667, 0.3815], ["N", 0.3333, 0.5, 0.3815], ["N", 0.5, 0.8333, 0.3815], ["N", 0.5, 0.3333, 0.3815], ["N", 0.6667, 0.6667, 0.3815], ["N", 0.8333, 1.0, 0.3815], ["N", 0.6667, 0.1667, 0.3815], ["N", 0.8333, 0.5, 0.3815], ["N", 0.0, 0.8333, 0.3815], ["N", 1.0, 0.3333, 0.3815], ["H", 0.3333, 1.0, 0.3586], ["H", 0.1667, 0.1667, 0.3586], ["H", 0.3333, 0.5, 0.3586], ["H", 0.5, 0.8333, 0.3586], ["H", 0.6667, 0.6667, 0.3586], ["H", 0.6667, 0.1667, 0.3586], ["H", 0.8333, 0.5, 0.3586], ["H", 0.0, 0.8333, 0.3586], ["H", 1.0, 0.3333, 0.3586], ["Ga", 0.0024, 0.5017, 0.0011], ["Ga", 0.17, 0.8377, 0.999], ["Ga", 0.0042, 0.0049, 0.9998], ["Ga", 0.1678, 0.3347, 0.0013], ["Ga", 0.3356, 0.6765, 0.0043], ["Ga", 0.3371, 0.169, 0.9971], ["Ga", 0.5036, 0.505, 0.0074], ["Ga", 0.6701, 0.8383, 0.9983], ["Ga", 0.5036, 0.0031, 0.9954], ["Ga", 0.674, 0.3376, 0.9968], ["Ga", 0.8451, 0.6733, 0.9971], ["Ga", 0.8381, 0.1717, 0.0023], ["N", 0.1668, 0.6728, 0.0159], ["N", 0.3398, 0.0047, 0.0129], ["N", 0.1746, 0.1699, 0.0144], ["N", 0.3373, 0.5067, 0.0154], ["N", 0.5069, 0.8419, 0.0145], ["N", 0.5038, 0.3361, 0.0128], ["N", 0.6749, 0.6719, 0.0126], ["N", 0.8349, 0.0013, 0.0145], ["N", 0.6667, 0.1689, 0.0132], ["N", 0.8338, 0.5044, 0.014], ["N", 0.0036, 0.8373, 0.0141], ["N", 0.0026, 0.3361, 0.0166], ["Ga", 0.1654, 0.6677, 0.0588], ["Ga", 0.3347, 0.0003, 0.0569], ["Ga", 0.168, 0.1664, 0.0578], ["Ga", 0.332, 0.5003, 0.0594], ["Ga", 0.5022, 0.8367, 0.0579], ["Ga", 0.5003, 0.3309, 0.0579], ["Ga", 0.6708, 0.67, 0.058], ["Ga", 0.8338, 0.0002, 0.0579], ["Ga", 0.6655, 0.1662, 0.0571], ["Ga", 0.8329, 0.5006, 0.0574], ["Ga", 0.0007, 0.8336, 0.0576], ["Ga", 0.9999, 0.3338, 0.0591], ["N", 0.0, 0.5, 0.0725], ["N", 0.1667, 0.8333, 0.0725], ["N", 0.0, 0.0, 0.0725], ["N", 0.1667, 0.3333, 0.0725], ["N", 0.3333, 0.6667, 0.0725], ["N", 0.3333, 0.1667, 0.0725], ["N", 0.5, 0.5, 0.0725], ["N", 0.6667, 0.8333, 0.0725], ["N", 0.5, 0.0, 0.0725], ["N", 0.6667, 0.3333, 0.0725], ["N", 0.8333, 0.6667, 0.0725], ["N", 0.8333, 0.1667, 0.0725], ["Ga", 0.0, 0.5, 0.1164], ["Ga", 0.1667, 0.8333, 0.1164], ["Ga", 0.0, 0.0, 0.1164], ["Ga", 0.1667, 0.3333, 0.1164], ["Ga", 0.3333, 0.6667, 0.1164], ["Ga", 0.3333, 0.1667, 0.1164], ["Ga", 0.5, 0.5, 0.1164], ["Ga", 0.6667, 0.8333, 0.1164], ["Ga", 0.5, 0.0, 0.1164], ["Ga", 0.6667, 0.3333, 0.1164], ["Ga", 0.8333, 0.6667, 0.1164], ["Ga", 0.8333, 0.1667, 0.1164], ["N", 0.1667, 0.6667, 0.1307], ["N", 0.3333, 1.0, 0.1307], ["N", 0.1667, 0.1667, 0.1307], ["N", 0.3333, 0.5, 0.1307], ["N", 0.5, 0.8333, 0.1307], ["N", 0.5, 0.3333, 0.1307], ["N", 0.6667, 0.6667, 0.1307], ["N", 0.8333, 1.0, 0.1307], ["N", 0.6667, 0.1667, 0.1307], ["N", 0.8333, 0.5, 0.1307], ["N", 0.0, 0.8333, 0.1307], ["N", 1.0, 0.3333, 0.1307], ["Ga", 0.1667, 0.6667, 0.1745], ["Ga", 0.3333, 1.0, 0.1745], ["Ga", 0.1667, 0.1667, 0.1745], ["Ga", 0.3333, 0.5, 0.1745], ["Ga", 0.5, 0.8333, 0.1745], ["Ga", 0.5, 0.3333, 0.1745], ["Ga", 0.6667, 0.6667, 0.1745], ["Ga", 0.8333, 1.0, 0.1745], ["Ga", 0.6667, 0.1667, 0.1745], ["Ga", 0.8333, 0.5, 0.1745], ["Ga", 0.0, 0.8333, 0.1745], ["Ga", 1.0, 0.3333, 0.1745], ["N", 0.0, 0.5, 0.1889], ["N", 0.1667, 0.8333, 0.1889], ["N", 0.0, 0.0, 0.1889], ["N", 0.1667, 0.3333, 0.1889], ["N", 0.3333, 0.6667, 0.1889], ["N", 0.3333, 0.1667, 0.1889], ["N", 0.5, 0.5, 0.1889], ["N", 0.6667, 0.8333, 0.1889], ["N", 0.5, 0.0, 0.1889], ["N", 0.6667, 0.3333, 0.1889], ["N", 0.8333, 0.6667, 0.1889], ["N", 0.8333, 0.1667, 0.1889], ["Ga", 0.0, 0.5, 0.2327], ["Ga", 0.1667, 0.8333, 0.2327], ["Ga", 0.0, 0.0, 0.2327], ["Ga", 0.1667, 0.3333, 0.2327], ["Ga", 0.3333, 0.6667, 0.2327], ["Ga", 0.3333, 0.1667, 0.2327], ["Ga", 0.5, 0.5, 0.2327], ["Ga", 0.6667, 0.8333, 0.2327], ["Ga", 0.5, 0.0, 0.2327], ["Ga", 0.6667, 0.3333, 0.2327], ["Ga", 0.8333, 0.6667, 0.2327], ["Ga", 0.8333, 0.1667, 0.2327], ["N", 0.1667, 0.6667, 0.2471], ["N", 0.3333, 1.0, 0.2471], ["N", 0.1667, 0.1667, 0.2471], ["N", 0.3333, 0.5, 0.2471], ["N", 0.5, 0.8333, 0.2471], ["N", 0.5, 0.3333, 0.2471], ["N", 0.6667, 0.6667, 0.2471], ["N", 0.8333, 1.0, 0.2471], ["N", 0.6667, 0.1667, 0.2471], ["N", 0.8333, 0.5, 0.2471], ["N", 0.0, 0.8333, 0.2471], ["N", 1.0, 0.3333, 0.2471], ["H", 0.3333, 1.0, 0.2699], ["H", 0.1667, 0.1667, 0.2699], ["H", 0.3333, 0.5, 0.2699], ["H", 0.5, 0.8333, 0.2699], ["H", 0.6667, 0.6667, 0.2699], ["H", 0.6667, 0.1667, 0.2699], ["H", 0.8333, 0.5, 0.2699], ["H", 0.0, 0.8333, 0.2699], ["H", 1.0, 0.3333, 0.2699], ["O", 0.3236, 0.6987, 0.9636], ["N", 0.2672, 0.52, 0.8574], ["Zr", 0.9166, 0.0674, 0.8686], ["Al", 0.5094, 0.316, 0.69], ["O", 0.8987, 0.4808, 0.8517], ["N", 0.635, 0.7471, 0.7774], ["Zr", 0.8288, 0.5627, 0.8171], ["Zr", 0.5522, 0.6471, 0.8147], ["Zr", 0.0566, 0.4574, 0.8717], ["Zr", 0.8257, 0.47, 0.6957], ["Al", 0.1971, 0.089, 0.8738], ["O", 0.8435, 0.3475, 0.9035], ["Zr", 0.7748, 0.9233, 0.7546], ["O", 0.8251, 0.6588, 0.6704], ["O", 0.3804, 0.5908, 0.92], ["N", 0.0053, 0.0162, 0.9582], ["N", 0.686, 0.3438, 0.9542], ["N", 0.8319, 0.5823, 0.7724], ["O", 0.1797, 0.8759, 0.9581], ["O", 0.0892, 0.3674, 0.9068], ["O", 0.0672, 0.2741, 0.784], ["Zr", 0.0153, 0.1849, 0.936], ["O", 0.8146, 0.3426, 0.7308], ["O", 0.8216, 0.974, 0.8322], ["Al", 0.2285, 0.8065, 0.8872], ["Al", 0.924, 0.88, 0.8211], ["Zr", 0.4309, 0.2265, 0.8084], ["O", 0.5587, 0.1906, 0.8999], ["O", 0.5487, 0.478, 0.7936], ["N", 0.4983, 0.9976, 0.9501], ["O", 0.7203, 0.1703, 0.8401], ["N", 0.3162, 0.533, 0.7908], ["O", 0.3716, 0.1724, 0.9551], ["Zr", 0.3095, 0.464, 0.6976], ["Zr", 0.5206, 0.3263, 0.922], ["Zr", 0.501, 0.8373, 0.6948], ["O", 0.332, 0.8272, 0.7191], ["O", 0.1571, 0.8296, 0.6728], ["N", 0.019, 0.2693, 0.846], ["Zr", 0.7052, 0.3147, 0.8666], ["Zr", 0.6474, 0.6524, 0.69], ["Al", 0.368, 0.7188, 0.857], ["N", 0.7603, 0.6962, 0.8339], ["O", 0.8068, 0.0871, 0.9049], ["O", 0.5084, 0.8071, 0.8326], ["O", 0.05, 0.994, 0.8493], ["O", 0.4713, 0.9728, 0.6697], ["N", 0.4964, 0.1764, 0.7192], ["Zr", 0.7212, 0.665, 0.8789], ["Zr", 0.223, 0.8608, 0.8068], ["O", 0.409, 0.0445, 0.8306], ["O", 0.9506, 0.9605, 0.7835], ["Zr", 0.9795, 0.8347, 0.703], ["N", 0.4058, 0.8838, 0.7832], ["N", 0.1646, 0.3446, 0.9604], ["O", 0.8635, 0.8394, 0.8985], ["O", 0.9903, 0.5016, 0.669], ["Zr", 0.3311, 0.0122, 0.7001], ["Zr", 0.6373, 0.1589, 0.7445], ["O", 0.6407, 0.8122, 0.6679], ["Zr", 0.1603, 0.6531, 0.697], ["N", 0.6955, 0.4879, 0.8997], ["N", 0.225, 0.9644, 0.9013], ["N", 0.3201, 0.6498, 0.6724], ["Zr", 0.2169, 0.3514, 0.8234], ["Zr", 0.3344, 0.6956, 0.764], ["Zr", 0.1764, 0.5152, 0.9402], ["O", 0.8795, 0.6925, 0.9545], ["O", 0.6586, 0.3415, 0.6678], ["O", 0.1619, 0.3306, 0.6677], ["O", 0.9012, 0.3999, 0.7952], ["Zr", 0.8606, 0.5071, 0.9332], ["Zr", 0.012, 0.1593, 0.6921], ["O", 0.0095, 0.7711, 0.816], ["O", 0.8428, 0.1751, 0.9608], ["O", 0.1077, 0.632, 0.9018], ["O", 0.6381, 0.9745, 0.7274], ["Zr", 0.7021, 0.1632, 0.9305], ["N", 0.9993, 0.9876, 0.6725], ["N", 0.4756, 0.4614, 0.6728], ["O", 0.2975, 0.2331, 0.8459], ["O", 0.2431, 0.033, 0.787], ["O", 0.7317, 0.0716, 0.7813], ["N", 0.785, 0.7694, 0.725], ["O", 0.5301, 0.6263, 0.8701], ["O", 0.6242, 0.3712, 0.8342], ["Zr", 0.0162, 0.8854, 0.9307], ["O", 0.3582, 0.1664, 0.6699], ["O", 0.639, 0.4735, 0.7157], ["N", 0.0083, 0.5099, 0.96], ["O", 0.233, 0.763, 0.8484], ["O", 0.5672, 0.189, 0.7837], ["Al", 0.3738, 0.4965, 0.8879], ["O", 0.9577, 0.0675, 0.7327], ["Zr", 0.1371, 0.1062, 0.7609], ["Zr", 0.5535, 0.9979, 0.813], ["Al", 0.2048, 0.4008, 0.7596], ["O", 0.3973, 0.8144, 0.8923], ["O", 0.8593, 0.1663, 0.6709], ["Zr", 0.6669, 0.5841, 0.7567], ["O", 0.4867, 0.6523, 0.7179], ["O", 0.6394, 0.8174, 0.9576], ["O", 0.1582, 0.9805, 0.7261], ["O", 0.3789, 0.352, 0.9014], ["O", 0.1488, 0.6801, 0.78], ["O", 0.0832, 0.1116, 0.8998], ["N", 0.9801, 0.6402, 0.7182], ["Al", 0.3319, 0.0061, 0.9389], ["Zr", 0.8845, 0.2233, 0.8086], ["N", 0.2206, 0.2981, 0.7282], ["Zr", 0.9787, 0.5286, 0.7579], ["Zr", 0.4803, 0.7956, 0.9347], ["N", 0.1711, 0.5269, 0.7332], ["O", 0.2894, 0.2721, 0.7878]]}, "definitions": "The barrier for holes is the channel's valence edge less the insulator's, and that for electrons is the insulator's conduction edge less the channel's. By our own rule, the glass's valence edge passes over one filled level for every 20 anions, which in oxides usually puts it 0.2 to 0.7 eV under the highest, and with nitrogen can put it further. Its conduction edge passes over up to as many empty levels that are spread over fewer than ten atoms.", "run_times": ["r²SCAN and HSE06 on the channel's crystal (4 atoms): 11 s on 16 vCPUs (Intel Xeon).", "melt, quench and vibrations of the glass with PET-MAD, 6 runs (106 atoms): 1,608 to 2,401 s each on 4 vCPUs (AMD EPYC).", "r²SCAN relaxation of the glass in the DFT code, 6 runs (106 atoms): 167 to 1,464 s each on 16 vCPUs (Intel Xeon).", "levels of the glass in the DFT code, once with HSE06 and twice with dielectric-dependent PBE0, 6 runs (106 atoms): 333 to 1,215 s each on 16 vCPUs (Intel Xeon).", "melt and quench of the insulator on the channel with PET-MAD, 10 runs (282 atoms): 1,155 to 1,513 s each on 16 vCPUs (AMD EPYC).", "r²SCAN relaxation of the stack in the DFT code, 10 runs (372 atoms): 300 to 682 s each on 16 vCPUs (Intel Xeon)."]}